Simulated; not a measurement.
{"material": "amorphous SiO₂/largely crystalline HfO₂ with an oxide layer of 75% C and 25% Lu", "family": "dipole layers between amorphous silica and largely crystalline hafnia", "design": {"dopant": "Lu", "codopant": "C", "share": 75}, "added_cations_1e14_per_cm2": {"C": 5.44, "Lu": 1.81}, "method": "Learned potentials made this structure. NEP89 quenched the two films, and PET-MAD relaxed them, and then, with every mass set to 25 u, melted the middle of the stack at 5000 K, held it at 3200 K for 4.5 ps, cooled it to 1400 K in 9 ps and then to 100 K, and relaxed it. r²SCAN at 500 eV (PAW, Γ point, dipole correction) then relaxed it for up to 12 steps, towards 0.12 eV/Å. Atoms tagged 0 stayed where the potentials put them, and those tagged 2 moved as one body. The undoped stacks' and crystalline oxides' values were calculated beforehand in the DFT code, with the same PAW files. A threshold shift is the vacuum step of a blank, which is the same stack with a layer of HfO₂, less this stack's. In trials with C alone, no chain of bonds joined the silica to the hafnia in 12 of 16 cells. The shift of such a cell is that of two separate faces with the oxide between them, and not of a bonded gate stack. About half of the carbon was free CO₂.", "check_against_measurements": "This method missed its check: for six elements, differences between mean shifts were 0.32 V off, where 0.25 was allowed and predicting no change gives 0.44. That supports a large change's direction, and not its size. The other quantities are unchecked. No measured shift was compared for C. No measured shift was compared for Lu.", "limits": "There is no silicon channel, gate metal or fixed charge, and the layer was put at the interface by hand. The potentials have no explicit long-range electrostatics. PET-MAD's energies favour large dipoles more than r²SCAN's do, so it probably exaggerates differences between layers. The slab's free faces can set its gap. The melt's height is fixed by an assumed volume for each oxide, which the added thickness mostly repeats.", "note": "This is one small glass. Its step scatters from glass to glass by 0.6 to 1.2 V, depending on the layer, so only the mean of many is a prediction. A state's shares are as the DFT code divides it among the atoms, and another division would give other shares.", "zero_of_the_shifts": "The blank only adds HfO₂ to HfO₂, which should shift nothing, yet its vacuum step lies 0.26 ± 0.05 V from that of the stack with no layer, for an unknown cause. So the zero of these shifts is unsure by about that much, and those from the blank were mostly more negative than the measured ones.", "threshold_shift_of_all_cells_V": {"mean": -0.466, "standard_error": 0.112, "cells": 119, "mean_from_the_stack_with_no_layer": -0.196}, "r2SCAN": {"vacuum_step_hafnia_less_silica_eV": -0.843, "slab_gap_eV": 4.4, "highest_filled_state_shares": {"O": 0.94, "Si": 0.0, "Hf": 0.05, "C": 0.01, "Lu": 0.01}, "lowest_empty_state_shares": {"O": 0.4, "Si": 0.0, "Hf": 0.6, "C": 0.0, "Lu": 0.0}, "threshold_shift_V": -0.184, "largest_force_left_eV_per_angstrom": 0.139, "dopants": {"C": {"effective_coordination_number": 2.63, "oxygen_bond_angstrom": 1.239, "share_of_its_oxygens_on_Si": 0.12, "share_of_its_oxygens_on_Hf": 0.44}, "Lu": {"effective_coordination_number": 5.17, "oxygen_bond_angstrom": 2.183, "share_of_its_oxygens_on_Si": 0.33, "share_of_its_oxygens_on_Hf": 0.5}}, "Si_O_Si_bridges": 45, "oxygens_on_one_Si": 6, "O_O_bonds": 0}, "structure_from_the_learned_potentials": {"cell_angstrom": [10.5, 10.5, 30.0], "elements": "O Si O Si O O O O O O Si O Si O O O O Si O Si O O O Si O O Si O O O O Si Si Si O O Si O Si O O O O O O O Si Si Si O Si O Si Si O Si O O O O Si O Si Si O O O O O O Si O O Hf O O O O O O O Hf O O Hf O O Hf Hf Hf Hf O O O O O Hf O O O O O Hf O Hf Hf Hf O Hf O Hf Hf O O O Hf O Hf Hf O O O O Hf O O O O O O Hf O O Hf O O Hf O O Hf Hf O O O O C O O O C Lu Lu O O O O O C O C O O C C O O O", "tags": "10001100010110110101101110011001111100011100111000100111100001000000010011211212221112221112221121211221212112211211211221221222211222112112221111111111111111111111111", "positions_angstrom": [[1.645, 3.39, 10.118], [8.499, 0.38, 6.439], [6.005, 5.307, 8.031], [9.253, 5.872, 6.974], [8.733, 2.334, 11.02], [6.898, 3.705, 9.952], [2.183, 1.842, 8.219], [8.112, 10.235, 7.882], [0.698, 2.908, 6.299], [6.684, 9.203, 9.767], [9.8, 2.844, 7.146], [8.386, 6.021, 10.541], [1.001, 2.047, 9.372], [5.594, 0.103, 7.412], [3.394, 3.89, 12.134], [10.114, 1.216, 13.048], [1.512, 9.627, 7.888], [7.894, 9.02, 10.882], [10.091, 1.973, 8.483], [9.45, 6.971, 9.791], [4.293, 3.977, 9.683], [7.318, 10.379, 5.427], [6.692, 1.183, 9.565], [2.972, 4.233, 10.556], [6.232, 2.191, 12.001], [7.854, 5.862, 6.141], [1.434, 7.113, 6.124], [4.43, 0.883, 14.214], [2.597, 8.286, 9.886], [1.994, 0.681, 5.859], [9.397, 4.352, 7.512], [1.993, 7.235, 13.907], [9.615, 1.071, 11.487], [2.69, 4.461, 13.545], [1.085, 4.423, 13.341], [2.773, 5.82, 10.675], [5.011, 2.874, 6.224], [5.503, 6.865, 5.923], [4.252, 7.87, 5.931], [9.237, 8.519, 10.146], [1.838, 7.726, 12.36], [0.511, 1.063, 10.609], [9.069, 6.907, 8.237], [4.816, 9.271, 5.215], [0.456, 6.664, 10.271], [3.09, 6.028, 13.846], [7.909, 6.31, 12.079], [2.5, 8.381, 8.28], [2.096, 2.129, 6.615], [8.59, 2.023, 6.416], [1.887, 7.154, 10.824], [5.71, 4.23, 5.642], [5.738, 3.947, 8.907], [10.33, 5.358, 13.939], [9.299, 6.007, 12.889], [7.134, 2.262, 10.685], [9.59, 4.48, 15.007], [1.685, 7.072, 7.744], [0.053, 6.23, 6.006], [9.991, 10.393, 6.132], [1.025, 9.971, 6.358], [6.715, 5.411, 12.613], [6.66, 10.376, 8.594], [6.28, 5.552, 6.43], [3.852, 8.416, 7.398], [5.303, 1.534, 5.342], [3.381, 3.003, 6.19], [5.571, 2.79, 7.768], [1.128, 8.597, 5.529], [3.613, 3.599, 14.538], [5.718, 0.02, 5.789], [2.946, 6.941, 5.438], [9.693, 2.947, 19.852], [4.608, 2.572, 16.093], [6.452, 9.167, 22.965], [8.272, 5.245, 21.11], [6.753, 2.975, 19.857], [6.449, 3.92, 22.966], [1.526, 2.31, 20.386], [8.202, 3.594, 24.777], [8.201, 8.846, 24.778], [4.699, 5.035, 23.26], [2.833, 10.294, 18.977], [8.445, 2.451, 17.492], [10.084, 1.128, 20.574], [9.95, 9.168, 22.961], [1.208, 1.152, 24.724], [8.2, 10.283, 23.251], [1.036, 4.042, 19.523], [1.31, 9.213, 18.732], [8.197, 4.183, 19.028], [9.953, 1.194, 22.77], [4.702, 1.152, 24.724], [2.948, 3.922, 22.967], [9.71, 10.283, 14.716], [1.257, 7.648, 20.026], [4.702, 10.282, 23.252], [4.755, 10.463, 21.197], [1.198, 3.592, 24.785], [6.433, 5.476, 19.239], [2.957, 4.998, 19.337], [6.451, 6.445, 22.775], [2.95, 7.698, 24.356], [8.184, 7.761, 20.448], [2.95, 2.445, 24.352], [8.091, 3.585, 15.903], [9.951, 2.448, 24.352], [4.387, 2.297, 20.207], [2.997, 0.901, 20.615], [1.196, 8.845, 24.779], [1.2, 5.033, 23.259], [9.788, 6.622, 20.667], [6.249, 0.225, 18.789], [2.953, 1.198, 22.764], [8.204, 0.435, 21.033], [3.01, 6.533, 20.652], [4.696, 3.592, 24.78], [6.427, 6.791, 20.69], [6.315, 1.153, 20.587], [9.954, 3.917, 22.966], [8.193, 1.155, 24.722], [9.982, 5.389, 19.095], [1.207, 6.405, 24.728], [1.199, 10.284, 23.251], [7.439, 10.224, 16.995], [2.955, 6.448, 22.772], [2.949, 9.173, 22.97], [9.95, 6.444, 22.775], [8.202, 6.404, 24.73], [1.134, 5.288, 21.18], [4.907, 4.084, 19.458], [6.449, 1.195, 22.766], [4.702, 8.842, 24.778], [6.451, 7.696, 24.357], [9.608, 7.895, 17.678], [7.917, 4.953, 17.222], [9.951, 7.7, 24.354], [4.713, 5.233, 21.209], [4.622, 7.621, 20.326], [6.448, 2.447, 24.35], [8.202, 5.034, 23.257], [4.701, 6.402, 24.734], [10.281, 0.065, 18.797], [1.366, 3.439, 17.596], [2.758, 1.965, 16.687], [4.26, 0.258, 13.248], [2.378, 8.45, 14.973], [0.632, 6.656, 14.545], [5.592, 0.935, 16.795], [8.985, 7.624, 16.725], [9.399, 0.633, 16.856], [5.582, 3.783, 13.086], [6.271, 3.277, 15.023], [1.162, 10.36, 21.119], [0.605, 1.814, 16.308], [4.071, 10.131, 12.3], [8.482, 10.395, 11.531], [9.501, 0.887, 14.19], [8.779, 1.764, 14.782], [1.948, 8.595, 16.246], [1.111, 9.51, 16.531], [7.503, 7.927, 12.032], [1.562, 2.398, 16.861], [6.441, 0.292, 17.523], [8.383, 7.417, 15.771], [2.4, 7.896, 17.185], [4.878, 3.776, 17.508]]}, "structure_after_r2SCAN": {"cell_angstrom": [10.5, 10.5, 30.0], "elements": "O Si O Si O O O O O O Si O Si O O O O Si O Si O O O Si O O Si O O O O Si Si Si O O Si O Si O O O O O O O Si Si Si O Si O Si Si O Si O O O O Si O Si Si O O O O O O Si O O Hf O O O O O O O Hf O O Hf O O Hf Hf Hf Hf O O O O O Hf O O O O O Hf O Hf Hf Hf O Hf O Hf Hf O O O Hf O Hf Hf O O O O Hf O O O O O O Hf O O Hf O O Hf O O Hf Hf O O O O C O O O C Lu Lu O O O O O C O C O O C C O O O", "tags": "10001100010110110101101110011001111100011100111000100111100001000000010011211212221112221112221121211221212112211211211221221222211222112112221111111111111111111111111", "positions_angstrom": [[1.64, 3.38, 10.106], [8.499, 0.38, 6.439], [6.005, 5.307, 8.031], [9.253, 5.872, 6.974], [8.753, 2.307, 11.028], [6.915, 3.689, 9.93], [2.183, 1.842, 8.219], [8.112, 10.235, 7.882], [0.698, 2.908, 6.299], [6.669, 9.176, 9.732], [9.8, 2.844, 7.146], [8.322, 6.011, 10.495], [0.999, 2.037, 9.367], [5.594, 0.103, 7.412], [3.389, 3.867, 12.099], [10.143, 1.014, 13.001], [1.512, 9.627, 7.888], [7.863, 8.985, 10.863], [10.091, 1.973, 8.483], [9.427, 6.945, 9.792], [4.291, 3.981, 9.667], [7.318, 10.379, 5.427], [6.705, 1.176, 9.558], [2.968, 4.229, 10.537], [6.233, 2.183, 11.971], [7.854, 5.862, 6.141], [1.434, 7.113, 6.124], [4.493, 0.799, 13.888], [2.562, 8.272, 9.89], [1.994, 0.681, 5.859], [9.397, 4.352, 7.512], [1.856, 7.121, 13.907], [9.615, 1.009, 11.452], [2.648, 4.378, 13.516], [1.053, 4.311, 13.244], [2.759, 5.813, 10.648], [5.011, 2.874, 6.224], [5.503, 6.865, 5.923], [4.252, 7.87, 5.931], [9.225, 8.491, 10.158], [1.748, 7.654, 12.364], [0.515, 1.024, 10.575], [9.069, 6.907, 8.237], [4.816, 9.271, 5.215], [0.431, 6.615, 10.25], [2.992, 5.948, 13.846], [7.862, 6.274, 12.043], [2.5, 8.381, 8.28], [2.096, 2.129, 6.615], [8.59, 2.023, 6.416], [1.848, 7.126, 10.817], [5.71, 4.23, 5.642], [5.738, 3.947, 8.907], [10.253, 5.185, 13.838], [9.262, 5.91, 12.801], [7.155, 2.254, 10.673], [9.481, 4.203, 14.785], [1.685, 7.072, 7.744], [0.053, 6.23, 6.006], [9.991, 10.393, 6.132], [1.025, 9.971, 6.358], [6.656, 5.388, 12.568], [6.66, 10.376, 8.594], [6.28, 5.552, 6.43], [3.852, 8.416, 7.398], [5.303, 1.534, 5.342], [3.381, 3.003, 6.19], [5.571, 2.79, 7.768], [1.128, 8.597, 5.529], [3.583, 3.516, 14.494], [5.718, 0.02, 5.789], [2.946, 6.941, 5.438], [9.721, 2.59, 19.712], [4.556, 2.274, 15.932], [6.476, 8.786, 22.851], [8.289, 4.864, 20.992], [6.77, 2.607, 19.726], [6.473, 3.539, 22.852], [1.52, 1.975, 20.38], [8.226, 3.213, 24.663], [8.226, 8.465, 24.664], [4.724, 4.654, 23.146], [2.834, 10.055, 18.842], [8.413, 2.093, 17.38], [10.084, 0.809, 20.486], [9.974, 8.788, 22.847], [1.232, 0.771, 24.61], [8.224, 9.902, 23.137], [1.077, 3.666, 19.412], [1.296, 8.968, 18.814], [8.224, 3.808, 18.874], [9.978, 0.813, 22.656], [4.726, 0.771, 24.61], [2.972, 3.54, 22.853], [9.714, 9.973, 14.567], [1.27, 7.283, 19.97], [4.726, 9.901, 23.138], [4.772, 10.103, 21.075], [1.223, 3.211, 24.67], [6.457, 5.094, 19.102], [2.977, 4.648, 19.234], [6.475, 6.064, 22.661], [2.974, 7.317, 24.242], [8.226, 7.364, 20.304], [2.974, 2.064, 24.238], [8.086, 3.224, 15.777], [9.975, 2.067, 24.238], [4.421, 1.971, 20.175], [3.035, 0.592, 20.52], [1.22, 8.464, 24.664], [1.225, 4.652, 23.145], [9.827, 6.224, 20.552], [6.203, -0.032, 18.612], [2.977, 0.817, 22.65], [8.213, 0.079, 20.928], [3.038, 6.17, 20.545], [4.721, 3.211, 24.666], [6.472, 6.394, 20.568], [6.335, 0.79, 20.462], [9.978, 3.536, 22.851], [8.218, 0.774, 24.608], [10.025, 5.016, 18.965], [1.231, 6.024, 24.614], [1.224, 9.904, 23.137], [7.372, 9.92, 16.817], [2.979, 6.067, 22.658], [2.973, 8.792, 22.856], [9.974, 6.063, 22.66], [8.227, 6.023, 24.616], [1.152, 4.9, 21.068], [4.934, 3.721, 19.354], [6.473, 0.814, 22.652], [4.726, 8.461, 24.664], [6.476, 7.315, 24.242], [9.143, 7.612, 17.079], [7.949, 4.609, 17.081], [9.975, 7.319, 24.24], [4.741, 4.856, 21.094], [4.661, 7.236, 20.218], [6.473, 2.066, 24.236], [8.227, 4.653, 23.143], [4.725, 6.021, 24.62], [10.202, -0.263, 18.75], [1.52, 2.934, 17.55], [2.664, 1.564, 16.237], [4.576, 0.128, 12.936], [2.171, 8.338, 14.979], [0.512, 6.471, 14.522], [5.522, 0.62, 16.607], [8.432, 7.285, 16.213], [9.395, 0.222, 16.757], [5.538, 3.756, 13.078], [6.23, 3.06, 14.954], [1.185, 9.963, 20.948], [0.466, 1.591, 16.154], [4.623, 9.948, 12.006], [8.434, 10.379, 11.476], [9.482, 0.594, 14.087], [8.68, 1.406, 14.658], [1.774, 8.415, 16.262], [0.932, 9.31, 16.608], [7.473, 7.895, 12.012], [1.537, 2.022, 16.643], [6.383, 0.001, 17.342], [7.738, 7.005, 15.331], [2.254, 7.678, 17.154], [4.751, 3.369, 17.42]]}, "run_times": ["melt and quench of 2 cells with the learned potential PET-MAD, 64 runs (167 atoms): 2,391 to 5,762 s each on 4 vCPUs (AMD EPYC, Intel Xeon).", "r²SCAN relaxation, 122 runs (167 atoms): 195 to 1,183 s each on 16 vCPUs (AMD EPYC, Intel Xeon).", "HSE06 single point, 4 runs (167 atoms): 502 to 599 s each on 16 vCPUs (AMD EPYC).", "r²SCAN relaxation (167 atoms): 534 s on 16 vCPUs (AMD EPYC)."]}